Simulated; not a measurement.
{"formula": "In2Se3", "space_group": "Cc", "property": "orbital make-up of the electronic states", "method": {"name": "r²SCAN+rVV10, with Löwdin's projections of the states", "program": "our DFT code", "known_error": "In our tests on 61 crystals, our DFT code and VASP agreed within 0.05 eV on a centre and 1 point on a share nine times in ten, but another choice of orbitals often changes a share by 10 to 60% of itself, and typically moves a centre by 0.1 eV, or by 0.3 for an early metal's d and 0.7 for a metal's p."}, "notes": ["Our DFT code projects the states on free atoms' orbitals, made orthogonal by Löwdin's method, and our own script averages over energy, so counts and shares are approximate.", "A shell's centre is the mean energy of the middle 80% of its filled states, over all its element's atoms, and its marks are the means around their 10% and 90% points. Its count includes its share of the bonds, so a formally empty shell has one too.", "Energies are from the valence-band top, and states are counted down to −17 eV. A shell may have gaps between its marks, so its centre is a mean and needn't be a level. Weight in a distant band can pull a mark far out, and the centre too.", "The shares of the highest filled and the lowest empty state are means over any states that are degenerate with them. Those within 0.3 eV can differ, since a flatter band nearby can outweigh that state.", "The rest of the states lies in shells that aren't named, such as most elements' outer s, or in no orbital, as between the atoms.", "These states are calculated without spin–orbit coupling, which would split In 5p and Se 4p."], "caution": "The crystal's structure or ground state is in some doubt; see the notes after the results.", "structure": {"cell": {"a": 7.093, "b": 12.275, "c": 7.077, "beta": 109.23}, "sites": [["In", "4a", 0, 0.0847, 0], ["In", "4a", 0.0281, 0.2558, 0.5036], ["Se", "4a", 0.1249, 0.4243, 0.3517], ["Se", "4a", 0.138, 0.2669, 0.8956], ["Se", "4a", 0.1781, 0.0801, 0.3912]], "relaxed_in": "r²SCAN+rVV10", "starting_structure": "a calculated one from the Alexandria database"}, "values": {"filled_shells": {"In 5s": {"electrons_per_atom": 1.0, "centre_eV": -6.07, "lower_mark_eV": -12.4, "upper_mark_eV": -3.8}, "In 5p": {"electrons_per_atom": 1.6, "centre_eV": null, "lower_mark_eV": null, "upper_mark_eV": -1.6}, "Se 4p": {"electrons_per_atom": 4.5, "centre_eV": -2.43, "lower_mark_eV": -5.3, "upper_mark_eV": -0.7}}, "shares_within_0.3_eV_of_the_valence_band_top_percent": {"Se 4p": 94, "In 5p": 3, "In 5s": 1, "the rest": 3}, "shares_within_0.3_eV_of_the_conduction_band_bottom_percent": {"In 5s": 42, "Se 4p": 41, "In 5p": 3, "the rest": 14}, "shares_of_the_highest_filled_state_percent": {"Se 4p": 96, "In 5p": 1, "the rest": 2}, "shares_of_the_lowest_empty_state_percent": {"In 5s": 47, "Se 4p": 37, "In 5p": 1, "the rest": 15}}, "ground_state": {"method": "r²SCAN+rVV10", "program": "our DFT code", "energy_above_hull_meV_per_atom": 9, "magnetic_order": "none"}, "notes_on_the_results": {"notes": ["Part of In 5p lies far down, among the s bands, which pull its lower mark down to −12.9 eV, and can pull its centre too, which comes out at −5.17 eV, so neither is given as a value.", "The remaining notes are on the crystal's structure and ground state.", "The crystal lies 9 meV per atom above another structure of this formula, one built by analogy with a form of In₂S₃, in space group I4_1/amd.", "At its size, the gap in r²SCAN+rVV10 is typically 20 to 40% too narrow, by our tests, and can be under half the real one."]}, "run_times": {"this_property": ["Our DFT code, r²SCAN+rVV10 single point with density of states (10 atoms, 100 k-points, 900-point k-mesh for the density of states): 64 s on 16 vCPUs (AMD EPYC)."]}}